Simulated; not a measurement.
{"formula": "Pb(OH)I", "space_group": "Pnma", "property": "point defect", "of": {"defect": "Pb vacancy"}, "method": {"name": "DD-RSH-CAM supercell at one k-point, with the atoms held where r²SCAN left them after a search in PBEsol, and corrected for its size", "program": "VASP 6.6.1, with our DFT code for the band gap and the permittivities, and pydefect 0.10.1 for the correction"}, "notes": ["Charges from +4 to −4 were calculated, in a supercell of 64 atoms whose images lie 11.6 Å apart. There, at one mean-value k-point, away from Γ, VASP relaxed 33 defect structures with PBEsol, and then, with r²SCAN, the best at each charge that the defect held. A relaxation stops, often at its first step in the second functional, once it is predicted to gain under 4 meV more in the first or 8 meV in the second, and that gain is counted. One that runs out of steps may have up to 50 meV left. The size correction (after Kumagai and Oba) uses a static permittivity of 16 to 40 by axis.", "VASP then ran DD-RSH-CAM on seven of the defect's structures and on the perfect cell, with the atoms held. Those are the states that were stable in r²SCAN or might become so, and the hybrid hasn't tested any other charge. The valence-band top is the perfect cell's highest level, moved by r²SCAN's step from its k-point to the true top, and the gap of 4.2 eV is DD-RSH-CAM's by our DFT code. These values leave out spin–orbit coupling, which narrows the ground state's gap by 0.61 eV. DD-RSH-CAM's share of exact exchange falls from 100% at short range to 19% at long range, which is the inverse of the crystal's electronic permittivity, and is half way between at 0.4 Å.", "The remaining notes are on the crystal's structure and ground state.", "The gap in r²SCAN is typically 20 to 30% too narrow, by our tests.", "With spin–orbit coupling a gap in r²SCAN is usually too narrow, so it needn't be nearer the real one than the gap without."], "caution": "Some of these results are doubtful; see the notes after them.", "structure": {"cell": {"a": 7.913, "b": 4.233, "c": 10.558}, "sites": [["Pb", "4c", 0.1803, 0.25, 0.0794], ["O", "4c", 0.3858, 0.25, 0.4656], ["H", "4c", 0.3145, 0.25, 0.3911], ["I", "4c", 0.4483, 0.25, 0.819]], "relaxed_in": "r²SCAN", "starting_structure": "a calculated one from the Materials Project"}, "values": {"host_band_gap_eV": 4.23, "stable_charges": null, "transition_levels": [{"charges": "+4/+2", "above_valence_band_eV": null, "below_conduction_band_eV": null}, {"charges": "+2/0", "above_valence_band_eV": 0.76, "below_conduction_band_eV": 3.47}, {"charges": "0/-2", "above_valence_band_eV": 1.05, "below_conduction_band_eV": 3.18}]}, "ground_state": {"method": "r²SCAN", "program": "our DFT code", "energy_above_hull_meV_per_atom": 0, "magnetic_order": "none"}, "notes_on_the_results": {"notes": ["As the Fermi level rises through the gap, the defect's charge seems to go from +4 to +2, then 0, then −2. (+4/+2) isn't settled: at a charge of +3, its electron might trap itself in so polar a crystal, and no distortion that would trap it was calculated. Whatever that state's energy, the charges +4 and +2 cross 0.02 eV above the valence-band top and 4.21 eV below the conduction-band bottom. The charge of +2 may not be stable at all, since the state at a charge of +3 may lie lower. (+2/0) lies 0.76 eV above the valence-band top and 3.47 eV below the conduction-band bottom. It takes more than one electron at once (negative U), and there the charge +1 lies 0.42 eV higher. (0/−2) lies 1.05 eV above the valence-band top and 3.18 eV below the conduction-band bottom. It takes more than one electron at once (negative U), and there the charge −1 lies 0.28 eV higher.", "Counting from the valence-band top, the study from r²SCAN's energies, in HSE06's gap of 3.7 eV, has (+2/0) at 0.45 eV; (0/−1) unsettled at 0.58 eV; (−1/−2) at 0.83 eV. That puts (+2/0) 3.24 eV and (−1/−2) 2.86 eV below HSE06's conduction-band bottom. That study's energy at a charge of −1 isn't plain r²SCAN's, whose self-interaction tends to spread a carrier. The trapped hole's energy is taken from its orbital, as calculated in the same structure without that carrier.", "At a charge of −2, its 3 nearest O (at first 2.38 to 2.49 Å away) move about 0.25 Å outwards. At a charge of 0, one I atom nearby moves 2.4 Å towards the site, and then has 1 H at 2.32 Å. At a charge of +2, one I atom nearby moves 3.1 Å, into the empty site, and then has 2 O at 2.02 to 2.06 Å and 1 H at 2.44 Å. At a charge of +4, one I atom nearby moves 2.2 Å towards the site, and then has 1 H at 2.31 Å, and 7 atoms have between them formed 1 O–O bond of 1.47 Å, 1 I–O bond of 1.99 Å and 2 I–I bonds of 2.90 to 3.09 Å.", "At a charge of +4, DD-RSH-CAM leaves a force of 2.1 eV/Å, net of any in the perfect cell, on an atom, so that state might gain up to some tenths of an eV by relaxing. With self-interaction taken out, the study in r²SCAN traps a hole 0.83 eV from the valence-band top, at a charge of −1. Methods can differ by half an eV or more on such a carrier, even on one structure.", "At a charge of +4 and +1 at least one starting structure didn't settle, or rearranged the whole cell, and is left out. At the higher charges, the vacancy's holes can bond the anions around it in many ways. So further starting structures brought those anions together, or moved one towards the empty site. The most promising new structures, if any, were also relaxed in r²SCAN, and count where it finds them clearly lower. A still lower one isn't ruled out.", "At a charge of +2 it has in effect become I on Pb's site beside a vacancy of I. No barrier to that change was calculated, so a plain vacancy may persist, with other levels. Only the nearest neighbours are listed, so longer bonds may be left out.", "In the study in r²SCAN, the last hole at a charge of +2 is bound hardly more deeply, if at all, than one that traps itself in the perfect crystal, which gains 0.36 eV with its self-interaction avoided. So it may belong or pass to the host, and that charge may not be stable. In our tests on nine oxides of Zn, Cd or main-group metals, DD-RSH-CAM's gap was always wider than the measured one, by 0.7 eV on average. So this gap may be too wide, and levels may lie nearer one edge or both than is given."], "on_the_method": {"known_error": "This sort of defect wasn't checked systematically, but donors' levels deeper than 0.1 eV were 0.4 eV from measured ones on average, and anion vacancies' 0.2 eV."}}, "run_times": {"this_property": ["Our DFT code, r²SCAN DFPT permittivity and Born charges with their ground state (16 atoms, 36 k-points, further k-points of its own for the field's response): 23 s on 16 vCPUs (AMD EPYC).", "Our DFT code, RPA@r²SCAN dielectric matrix at one q-point with its ground state (16 atoms, 2 k-points, 1,475 empty bands, 150 eV screening cutoff): 63 s on 16 vCPUs (Intel Xeon).", "Our DFT code, DD-RSH-CAM single point (16 atoms, 20 k-points): 78 s on 16 vCPUs (Intel Xeon).", "Our DFT code, DD-RSH-CAM's screened stand-in single point with band energies (16 atoms, 20 k-points, bands at 7 k-points): 3.1 min on 16 vCPUs (Intel Xeon).", "Our DFT code, r²SCAN single point, 2 runs (16 atoms): 11 s (36 k-points) and 21 s (120 k-points) on 4 vCPUs (AMD EPYC).", "Our DFT code, HSE06 single point with band energies (16 atoms, 20 k-points, bands at 7 k-points): 1.8 min on 16 vCPUs (AMD EPYC).", "Our DFT code, r²SCAN single point with band energies (16 atoms, 72 k-points, bands at 4 k-points): 24 s on 4 vCPUs (Intel Xeon).", "Our DFT code, r²SCAN DFPT Γ-point phonons, permittivity and Born charges with their ground state (16 atoms, 36 k-points, further k-points of its own for the field's response): 91 s on 16 vCPUs (Intel Xeon).", "Our DFT code, r²SCAN DFPT Γ-point phonons with their ground state (16 atoms, 120 k-points): 77 s on 16 vCPUs (Intel Xeon).", "pydefect, finite-size charge corrections, 61 runs: 1 to 6 s each on 4 vCPUs, summing to 2.8 min.", "Its runs, timed or not, include those on the perfect crystal, and the semilocal search for the defect's structures."]}}